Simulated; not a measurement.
{"formula": "Ti3Mn2Pt", "space_group": "P4/mmm", "property": "Bader charges", "method": {"name": "r²SCAN, with Bader's analysis of the density", "program": "our DFT code", "known_error": "In our tests on over 100 crystals, our DFT code's and VASP's mean charges of an element differed by 0.01 e in the median, and by about 0.3 e at most, in perchlorates, where our DFT code's match a calculation with all the electrons."}, "notes": ["Sites are numbered by element in the order of the structure's list, and are given only where an element's atoms differ by 0.05 e or more.", "A Bader charge is not an oxidation state: in a salt it's usually smaller, and in an alloy it also counts how the atoms share the space.", "Our own script averages the atoms' charges, and gives any maximum of the density on a bond between two like atoms of a non-metal or metalloid to those atoms.", "Electrons between the atoms, as in an electride, count as an atom's unless the density has a maximum there.", "The values leave out spin–orbit coupling."], "structure": {"cell": {"a": 3.022, "c": 9.089}, "sites": [["Ti", "1a", 0, 0, 0], ["Ti", "2g", 0, 0, 0.3136], ["Mn", "2h", 0.5, 0.5, 0.1673], ["Pt", "1d", 0.5, 0.5, 0.5]], "relaxed_in": "r²SCAN", "starting_structure": "a calculated one from the Open Quantum Materials Database"}, "values": {"mean_charges_e": {"Ti": 1.27, "Mn": -1.14, "Pt": -1.52}, "charges_of_unlike_sites_e": {"Ti1": 1.23, "Ti2": 1.29}, "mean_basin_volumes_Å3": {"Ti": 9.7, "Mn": 16.3, "Pt": 21.3}}, "ground_state": {"method": "r²SCAN", "program": "our DFT code", "energy_above_hull_meV_per_atom": 15, "magnetic_order": "none"}, "run_times": {"this_property": ["Our DFT code, r²SCAN single point with Bader charges (6 atoms, 1,024 k-points): 18 s on 4 vCPUs (AMD EPYC)."]}}